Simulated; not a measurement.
{"formula": "KCN7", "space_group": "P2_1/c", "property": "phonon spectrum", "method": {"name": "harmonic phonons by finite displacements in r²SCAN", "program": "The DFT code for the forces and phonopy 4.13 for the interpolation, with our own scripts for the force constants and sums", "known_error": "In our tests of r²SCAN on insulators without moments, the highest optical frequency at Γ, without any longitudinal shift, was typically 1.3% from the measured one (91 crystals) and the entropy at 298 K 1.2% (62), with nine in ten within about 6 and 4%, but one soft polar mode was 30% too low."}, "notes": ["The force constants are from frozen waves at 8 distinct wavevectors, on a superlattice that is at least 12 Å across. One further wave was calculated apart, and the interpolation doesn't use it.", "The LO–TO splitting is from Born charges and ε∞ found by perturbation theory with r²SCAN.", "The optical frequencies at Γ are without the shift of the longitudinal modes.", "The sums over the modes are given whether or not the crystal survives to each temperature, and leave out anharmonicity and thermal expansion.", "An instability between the calculated wavevectors could be missed, as could a weak one to a uniform strain.", "The Debye temperature is that of a Debye spectrum with the same mean frequency, and can lie far from the usual one, which rests on the sound waves.", "Wavevectors q are in the reciprocal axes of the conventional cell.", "The remaining notes are on the crystal's structure and ground state.", "The gap in r²SCAN is typically 20 to 30% too narrow, by our tests."], "caution": "Some of these results are doubtful; see the notes after them.", "values": {"has_imaginary_modes": null, "highest_frequency_cm-1": 2276, "optical_frequencies_at_gamma_cm-1": [39, 43, 44, 60, 62, 66, 68, 70, 72, 75, 79, 79, 84, 86, 89, 100, 100, 100, 100, 102, 103, 109, 116, 118, 119, 123, 125, 126, 130, 131, 135, 138, 139, 149, 150, 151, 151, 168, 178, 178, 185, 340, 342, 344, 345, 429, 431, 431, 432, 530, 530, 531, 531, 553, 554, 554, 556, 747, 747, 747, 747, 752, 753, 754, 754, 792, 794, 794, 796, 1032, 1032, 1034, 1034, 1064, 1064, 1064, 1065, 1118, 1118, 1120, 1121, 1144, 1144, 1145, 1145, 1214, 1214, 1215, 1216, 1298, 1298, 1300, 1300, 1422, 1423, 1423, 1423, 1488, 1492, 1498, 1498, 2231, 2233, 2253, 2258], "highest_longitudinal_frequency_at_gamma_cm-1": 2276, "frequencies_at_zone_boundary_cm-1": {"q = (1/2, 0, 0)": [20, 20, 23, 33, 50, 50, 51, 58, 63, 69, 70, 75, 77, 79, 81, 84, 85, 89, 95, 97, 100, 100, 101, 104, 110, 112, 119, 124, 128, 128, 129, 130, 132, 136, 136, 144, 148, 150, 154, 161, 168, 177, 178, 185, 340, 343, 344, 345, 429, 430, 432, 432, 530, 530, 531, 531, 553, 554, 555, 556, 747, 747, 747, 747, 752, 753, 754, 754, 792, 794, 794, 797, 1032, 1033, 1034, 1034, 1064, 1064, 1064, 1065, 1119, 1119, 1119, 1119, 1144, 1144, 1145, 1145, 1214, 1214, 1215, 1216, 1298, 1298, 1300, 1300, 1422, 1423, 1423, 1423, 1487, 1498, 1498, 1505, 2231, 2232, 2258, 2269], "q = (0, 1/2, 0)": [32, 32, 44, 44, 53, 53, 62, 62, 70, 70, 74, 74, 76, 76, 82, 82, 84, 84, 96, 96, 104, 104, 108, 108, 110, 110, 119, 119, 121, 121, 126, 126, 141, 141, 145, 145, 150, 150, 154, 154, 165, 165, 188, 188, 341, 341, 345, 345, 429, 429, 431, 431, 530, 530, 531, 531, 554, 554, 555, 555, 747, 747, 747, 747, 752, 752, 754, 754, 792, 792, 796, 796, 1033, 1033, 1034, 1034, 1064, 1064, 1065, 1065, 1119, 1119, 1120, 1120, 1144, 1144, 1146, 1146, 1214, 1214, 1216, 1216, 1298, 1298, 1302, 1302, 1422, 1422, 1425, 1425, 1491, 1491, 1495, 1495, 2235, 2235, 2251, 2251], "q = (1/2, 0, 1/2)": [33, 33, 40, 40, 45, 45, 52, 52, 64, 64, 65, 65, 75, 75, 78, 78, 92, 92, 99, 99, 103, 103, 106, 106, 109, 109, 124, 124, 127, 127, 130, 130, 135, 135, 144, 144, 148, 148, 151, 151, 170, 170, 183, 183, 342, 342, 344, 344, 429, 429, 432, 432, 531, 531, 531, 531, 553, 553, 555, 555, 747, 747, 747, 747, 753, 753, 754, 754, 792, 792, 796, 796, 1032, 1032, 1034, 1034, 1064, 1064, 1064, 1064, 1119, 1119, 1119, 1119, 1144, 1144, 1145, 1145, 1215, 1215, 1215, 1215, 1299, 1299, 1299, 1299, 1422, 1422, 1423, 1423, 1489, 1489, 1503, 1503, 2230, 2230, 2263, 2263], "q = (0, 0, 1/2)": [37, 37, 42, 42, 51, 51, 54, 54, 56, 56, 61, 61, 68, 68, 85, 85, 96, 96, 98, 98, 101, 101, 108, 108, 111, 111, 122, 122, 126, 126, 127, 127, 138, 138, 144, 144, 146, 146, 153, 153, 171, 171, 183, 183, 342, 342, 344, 344, 430, 430, 432, 432, 530, 530, 532, 532, 553, 553, 556, 556, 747, 747, 747, 747, 753, 753, 754, 754, 792, 792, 796, 796, 1032, 1032, 1034, 1034, 1064, 1064, 1065, 1065, 1118, 1118, 1120, 1120, 1145, 1145, 1145, 1145, 1214, 1214, 1215, 1215, 1299, 1299, 1299, 1299, 1422, 1422, 1423, 1423, 1492, 1492, 1500, 1500, 2232, 2232, 2261, 2261], "q = (1/2, 1/2, 0)": [42, 42, 43, 43, 54, 54, 58, 58, 67, 67, 71, 71, 75, 75, 79, 79, 86, 86, 97, 97, 99, 99, 106, 106, 116, 116, 121, 121, 125, 125, 127, 127, 139, 139, 145, 145, 150, 150, 155, 155, 165, 165, 189, 189, 341, 341, 345, 345, 429, 429, 430, 430, 530, 530, 531, 531, 554, 554, 555, 555, 747, 747, 747, 747, 752, 752, 754, 754, 792, 792, 796, 796, 1033, 1033, 1034, 1034, 1064, 1064, 1065, 1065, 1119, 1119, 1120, 1120, 1144, 1144, 1145, 1145, 1214, 1214, 1216, 1216, 1298, 1298, 1302, 1302, 1422, 1422, 1425, 1425, 1491, 1491, 1495, 1495, 2236, 2236, 2251, 2251], "q = (0, 1/2, 1/2)": [43, 43, 48, 48, 54, 54, 57, 57, 63, 63, 74, 74, 82, 82, 84, 84, 88, 88, 93, 93, 106, 106, 110, 110, 114, 114, 117, 117, 125, 125, 128, 128, 133, 133, 135, 135, 149, 149, 153, 153, 167, 167, 188, 188, 343, 343, 344, 344, 430, 430, 430, 430, 531, 531, 531, 531, 554, 554, 555, 555, 747, 747, 747, 747, 753, 753, 753, 753, 792, 792, 796, 796, 1033, 1033, 1034, 1034, 1064, 1064, 1065, 1065, 1119, 1119, 1120, 1120, 1145, 1145, 1145, 1145, 1215, 1215, 1215, 1215, 1298, 1298, 1301, 1301, 1423, 1423, 1424, 1424, 1491, 1491, 1495, 1495, 2235, 2235, 2252, 2252], "q = (1/2, 1/2, 1/2)": [49, 49, 53, 53, 56, 56, 57, 57, 64, 64, 64, 64, 79, 79, 79, 79, 95, 95, 97, 97, 102, 102, 108, 108, 112, 112, 119, 119, 124, 124, 129, 129, 132, 132, 138, 138, 147, 147, 159, 159, 164, 164, 188, 188, 343, 343, 344, 344, 429, 429, 430, 430, 531, 531, 531, 531, 554, 554, 555, 555, 747, 747, 747, 747, 753, 753, 753, 753, 792, 792, 796, 796, 1033, 1033, 1034, 1034, 1064, 1064, 1064, 1064, 1119, 1119, 1120, 1120, 1145, 1145, 1145, 1145, 1215, 1215, 1215, 1215, 1298, 1298, 1301, 1301, 1423, 1423, 1423, 1423, 1491, 1491, 1496, 1496, 2235, 2235, 2252, 2252]}, "dispersion_cm-1": {"(ζ, 0, 0)": {"ζ = 0": [0, 0, 0, 39, 43, 44, 60, 62, 66, 68, 70, 72, 75, 79, 79, 84, 86, "…", 1505, 2231, 2233, 2258, 2269], "ζ = 1/4*": [7, 12, 25, 31, 41, 48, 55, 60, 65, 68, 70, 74, 77, 78, 80, "…", 1505, 2231, 2233, 2258, 2269], "ζ = 1/2": [20, 20, 23, 33, 50, 50, 51, 58, 63, 69, 70, 75, 77, 79, 81, "…", 1505, 2231, 2232, 2259, 2269]}, "(0, ζ, 0)": {"ζ = 0": [0, 0, 0, 39, 44, 45, 60, 63, 66, 68, 70, 72, 75, 79, 79, 84, 86, "…", 1498, 2231, 2236, 2253, 2258], "ζ = 1/4*": [14, 30, 45, 49, 53, 55, 56, 61, 61, 66, 71, 71, 74, 76, 80, "…", 1496, 2230, 2242, 2245, 2258], "ζ = 1/2": [32, 32, 44, 44, 53, 53, 63, 63, 70, 70, 74, 74, 76, 76, 82, 82, 84, 84, 97, 97, 104, 104, 108, 108, 110, 110, 119, 119, 121, 121, "…", 1425, 1425, 1491, 1491, 1495, 1495, 2235, 2235, 2251, 2251]}, "(0, 0, ζ)": {"ζ = 0": [0, 0, 0, 39, 43, 44, 60, 62, 66, 68, 70, 72, 75, 79, 80, 84, 86, "…", 1501, 2231, 2233, 2258, 2264], "ζ = 1/4*": [17, 21, 26, 41, 49, 51, 54, 58, 60, 65, 66, 68, 72, 76, 82, "…", 1501, 2231, 2233, 2259, 2263], "ζ = 1/2": [37, 37, 42, 42, 51, 51, 54, 54, 56, 56, 61, 61, 68, 68, 85, 85, 96, 96, 98, 98, 101, 101, 108, 108, 111, 111, 122, 122, 126, 126, "…", 1423, 1423, 1492, 1492, 1500, 1500, 2232, 2232, 2261, 2261]}}, "density_of_states": {"bin_width_cm-1": 200, "percent_of_modes": [41, 4, 11, 11, 0, 15, 7, 7, 0, 0, 0, 4]}, "mean_frequency_cm-1": 642, "mean_frequency_by_element_cm-1": {"K": 109, "C": 940, "N": 676}, "debye_temperature_of_the_mean_frequency_K": 1232, "widest_gap_cm-1": 720, "branch_groups": [{"branches": 44, "range_cm-1": [0, 190], "kinetic_energy_percent": {"N": 69, "K": 27}}, {"branches": 4, "range_cm-1": [340, 346], "kinetic_energy_percent": {"N": 75, "C": 25}}, {"branches": 4, "range_cm-1": [429, 432], "kinetic_energy_percent": {"N": 85, "C": 14}}, {"branches": 4, "range_cm-1": [530, 532], "kinetic_energy_percent": {"N": 100}}, {"branches": 4, "range_cm-1": [553, 556], "kinetic_energy_percent": {"N": 99}}, {"branches": 8, "range_cm-1": [747, 754], "kinetic_energy_percent": {"N": 72, "C": 28}}, {"branches": 4, "range_cm-1": [791, 797], "kinetic_energy_percent": {"N": 97}}, {"branches": 4, "range_cm-1": [1032, 1034], "kinetic_energy_percent": {"N": 93}}, {"branches": 4, "range_cm-1": [1064, 1065], "kinetic_energy_percent": {"N": 96}}, {"branches": 4, "range_cm-1": [1117, 1121], "kinetic_energy_percent": {"N": 98}}, {"branches": 4, "range_cm-1": [1144, 1147], "kinetic_energy_percent": {"N": 100}}, {"branches": 4, "range_cm-1": [1214, 1216], "kinetic_energy_percent": {"N": 98}}, {"branches": 4, "range_cm-1": [1297, 1302], "kinetic_energy_percent": {"N": 88, "C": 12}}, {"branches": 4, "range_cm-1": [1422, 1426], "kinetic_energy_percent": {"C": 63, "N": 37}}, {"branches": 4, "range_cm-1": [1487, 1510], "kinetic_energy_percent": {"C": 63, "N": 37}}, {"branches": 4, "range_cm-1": [2230, 2276], "kinetic_energy_percent": {"N": 100}}], "zero_point_energy_meV_per_atom": 119.4, "vibrational_free_energy_meV_per_atom": {"50 K": 119, "100 K": 116, "200 K": 104, "298 K": 85, "600 K": 2, "1000 K": -154}, "vibrational_entropy_J_per_K_mol_atoms": {"50 K": 3.3, "100 K": 8.1, "200 K": 15.1, "298 K": 20.3, "600 K": 32.0, "1000 K": 42.8}, "isochoric_heat_capacity_J_per_K_mol_atoms": {"50 K": 5.3, "100 K": 8.6, "200 K": 11.7, "298 K": 14.2, "600 K": 19.5, "1000 K": 22.4}, "isochoric_specific_heat_at_298_K_J_per_g_K": 0.854, "mean_on_site_force_constant_N_per_m": {"K": 31, "C": 824, "N": 648}, "rms_displacement_along_one_axis_at_298_K_Å": null, "rms_displacement_along_one_axis_at_0_K_Å": null, "rms_displacement_by_axis_at_298_K_Å": null}, "structure": {"cell": {"a": 9.837, "b": 6.322, "c": 8.561, "beta": 95.66}, "sites": [["K", "4e", 0.1701, 0.233, 0.0749], ["C", "4e", 0.2828, 0.6874, 0.2598], ["N", "4e", 0.1141, 0.7239, 0.3905], ["N", "4e", 0.1613, 0.5875, 0.8616], ["N", "4e", 0.1896, 0.5756, 0.3271], ["N", "4e", 0.2696, 0.6046, 0.7779], ["N", "4e", 0.3795, 0.584, 0.1795], ["N", "4e", 0.4603, 0.2331, 0.956], ["N", "4e", 0.4595, 0.6926, 0.112]], "relaxed_in": "r²SCAN", "starting_structure": "a measured one from the Crystallography Open Database"}, "ground_state": {"method": "r²SCAN", "program": "dft", "energy_above_hull_meV_per_atom": 384, "magnetic_order": "none"}, "notes_on_the_results": {"notes": ["No mode is imaginary at the wavevectors that were calculated. Between them the interpolation dips to 10i cm⁻¹ in a few modes, which is probably its own error. Calculated directly at q = (1/6, 0, 1/6), where it gave 8i, the lowest mode is 13 cm⁻¹. At its other dips, calculated directly, the lowest mode is 16 cm⁻¹ at q = (1/4, 1/8, −1/8).", "The zone's boundary is listed only where a wave doubles the cell. The softest mode there has 69% of its kinetic energy on N and 25% on K, and moves the atoms mostly along b. N moves furthest.", "The displacements are unsettled and may be far off, and the sums at 50 to 200 K are less sure than the rest, since they rest on the longest waves, which the interpolation makes too soft.", "A mode at Γ or on the zone's boundary is too soft, beside the calculation's noise, to be sure of its frequency or that it's real.", "The dispersion's lines are in the reciprocal axes of the conventional cell, and run from Γ up to the wave that doubles the primitive cell. A point with * is interpolated, which is least sure for the lowest branches, and can make a real mode imaginary. At ζ = 0 the longitudinal modes have their shift for that direction. Here the interpolation may well make the lowest modes too soft. Only the lowest and the highest modes are listed, and … stands for the rest."]}, "run_times": {"this_property": ["r²SCAN single point, 331 runs: from 10 s (36 atoms, 36 k-points) to 2.1 min (288 atoms, 4 k-points) on 16 vCPUs, summing to 3.3 h.", "r²SCAN DFPT permittivity and Born charges with their ground state (36 atoms, 18 k-points, further k-points of its own for the field's response): 19 s on 16 vCPUs (AMD EPYC).", "phonopy, phonon spectrum and thermal properties from given force constants (36 atoms): 30 s on 4 vCPUs (Intel Xeon).", "phonopy, phonon density of states from given force constants (36 atoms): 4 s on 4 vCPUs (Intel Xeon).", "phonopy, phonon dispersion from given force constants (36 atoms): 2 s on 4 vCPUs (Intel Xeon).", "Together these used 53 vCPU-hours."]}}